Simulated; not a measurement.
{"formula": "C10H8Br2CdCl2N2", "space_group": "P2_1/c", "property": "relaxed structure and formation energy", "method": {"name": "r²SCAN+rVV10", "program": "dft", "known_error": "On molecular and organic crystals with hydrogen in our tests, none with a Hubbard U, it put 14 formation energies 0.1 eV per atom below their measured enthalpies, and made volumes 5% too small, on average. Its competing phases and elements may have used any of our builds. Put on one zero, their energies agreed within 0.13 meV per atom in nine of ten, but about one magnetic run in fifty ended in another state."}, "notes": ["The hull is built from a list of measured and predicted phases of these elements, in the same method. Most of those were relaxed by a learned potential and then loosely by DFT, which in a few left the potential's cell as it was.", "The formation energy leaves out zero-point energy, which matters with so much hydrogen.", "An organic compound can lie far above the hull and still keep, since its bonds change only over high barriers.", "The groups are judged by their atoms' distances, and leave out bonds to metals.", "A label such as H1 counts that element's sites, in the structure's order.", "Our list of phases has no other structure of this formula, so none was compared.", "The gap in r²SCAN+rVV10 is typically 20 to 30% too narrow, by our tests."], "values": {"formation_energy_eV_per_atom": -0.162, "energy_above_hull_meV_per_atom": 303, "cohesive_energy_eV_per_atom": 4.65, "band_gap_eV": 3.78, "gap_is_direct": false, "least_direct_gap_eV": 3.86, "density_g_per_cm3": 2.58, "volume_Å3_per_atom": 12.84, "magnetic_order": "none", "covalent_groups_of_non_metals_per_formula_unit": {"C5H4BrN": 2}, "dimensions_of_bonding": 1, "is_polar": false, "nearest_neighbours_Å": {"H–C": 1.08, "N–C": 1.34, "C–C": 1.39, "C–Br": 1.89, "N–Cd": 2.36, "H–Cl": 2.63}, "neighbours": {"N": "2 C at 1.34 Å (119° apart) and 1 Cd at 2.36 Å", "H1, H2, H3 and H4": "1 C at 1.08 Å", "Cd": "2 N at 2.36 Å (180° apart) and 4 Cl at 2.66 Å [CdN₂Cl₄ octahedron]", "C1 and C2": "1 H at 1.08 Å and 2 C at 1.39 Å (C–C–C 118 to 119°)", "C3 and C4": "1 H at 1.08 Å, 1 N at 1.34 Å and 1 C at 1.39 Å (N–C–C 121 to 122°)", "C5": "2 C at 1.39 Å (120° apart) and 1 Br at 1.89 Å", "Br": "1 C at 1.89 Å", "Cl": "2 H at 2.63 and 2.64 Å (bonded to other atoms) and 2 Cd at 2.66 Å (Cd–Cl–Cd 91°)"}, "shortest_distances_of_other_pairs_Å": {"Cd–Cd": 3.81}, "lowest_mixture_of_other_formulas": [{"formula": "NH4Cl", "space_group": "P-43m", "share_of_atoms": 0.48, "formation_energy_eV_per_atom": -0.706, "structure_is_from": "the Materials Project"}, {"formula": "C", "share_of_atoms": 0.4}, {"formula": "CdBr2", "space_group": "P6_3mc", "share_of_atoms": 0.12, "formation_energy_eV_per_atom": -1.048, "structure_is_from": "the Materials Project"}], "energy_above_that_mixture_meV_per_atom": 303}, "structure": {"cell": {"a": 3.807, "b": 14.414, "c": 11.697, "beta": 89.98}, "sites": [["N", "4e", 0.0085, 0.159, 0.952], ["H", "4e", 0.0126, 0.0813, 0.3692], ["H", "4e", 0.2404, 0.6997, 0.2616], ["H", "4e", 0.2336, 0.6333, 0.7019], ["H", "4e", 0.2495, 0.1964, 0.1032], ["Cd", "2a", 0, 0, 0], ["C", "4e", 0.0108, 0.154, 0.3925], ["C", "4e", 0.1276, 0.7205, 0.1806], ["C", "4e", 0.1248, 0.687, 0.6479], ["C", "4e", 0.1416, 0.2222, 0.0236], ["C", "4e", 0.1442, 0.1842, 0.4964], ["Br", "4e", 0.324, 0.0992, 0.6046], ["Cl", "4e", 0.5009, 0.5311, 0.3461]], "relaxed_in": "r²SCAN+rVV10", "before_relaxation": {"source": "a measured one from the Crystallography Open Database", "space_group": "P2_1/c", "cell": {"a": 3.854, "b": 14.404, "c": 12.082, "beta": 91.38}, "sites": [["N", "4e", 0.007, 0.1594, 0.9535], ["H", "4e", 0.0307, 0.0883, 0.377], ["H", "4e", 0.2046, 0.6994, 0.2481], ["H", "4e", 0.2194, 0.6432, 0.6959], ["H", "4e", 0.2274, 0.2026, 0.0969], ["Cd", "2a", 0, 0, 0], ["C", "4e", 0.0226, 0.1542, 0.3971], ["C", "4e", 0.1129, 0.7186, 0.1752], ["C", "4e", 0.1189, 0.6888, 0.6442], ["C", "4e", 0.1369, 0.223, 0.0244], ["C", "4e", 0.147, 0.1841, 0.4985], ["Br", "4e", 0.3259, 0.1002, 0.6058], ["Cl", "4e", 0.4902, 0.53, 0.353]]}}, "measured": ["Measured at an unlisted temperature: a = 3.854 Å, b = 14.404 Å, c = 12.082 Å and β = 91.38° (Hu et al., CrystEngComm, 2003; COD 7216322). The relaxed volume is 4.3% smaller. In the measured cell, the relaxed fractional coordinates put every atom but H within 0.10 Å of its measured place, and every H within 0.22 Å. A measured place of H is often rough, above all where it was found with X-rays, which hardly see H and put it too near the atom that it is bonded to."], "notes_on_the_results": {"notes": ["DFT reaches this structure both by itself and after a learned potential has taken the relaxation's first steps. No distortion of lower symmetry was looked for, except any that an order of spins or orbitals brings, so the crystal may be unstable against one.", "Through its 2 N and 4 Cl, Cd shares edges with 2 Cd. That count leaves out C and Br.", "The strongest bonds, judged by their lengths, form chains, and the shortest contact between those is H–H at 2.44 Å. Between atoms other than H it is Br–Cl at 3.46 Å.", "The formation energy is relative to N₂ molecules, H₂ molecules, hcp Cd, graphite, solid Br₂ and Cl₂ molecules.", "No moments survive from a start with parallel spins.", "The band gap is indirect, from the zone-boundary point k = (0, 0.5, 0.5) to the zone-boundary point k = (0.5, 0, 0). The least direct gap lies at the zone-boundary point k = (0.5, 0, 0). Here k is in the reciprocal axes of the conventional cell."]}, "run_times": {"relaxation_and_ground_state": ["The learned potential PET-MAD, first guess at the structure, which DFT may not use (50 atoms): 25 s on 4 vCPUs (AMD EPYC).", "r²SCAN+rVV10 single point, 2 runs (50 atoms, spin-polarised): 13 s (20 k-points) and 15 s (12 k-points) on 16 vCPUs (AMD EPYC).", "r²SCAN+rVV10 relaxation, 4 runs (50 atoms): from 17 s (10 k-points, 7 steps) to 32 s (12 k-points, 10 steps) on 16 vCPUs, summing to 1.8 min.", "r²SCAN+rVV10 single point with band energies, 2 runs (50 atoms, 20 k-points): 15 s (bands at 35 k-points) and 26 s (bands at 86 k-points) on 16 vCPUs (AMD EPYC).", "Together these used 49 vCPU-minutes."]}}